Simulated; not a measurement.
{"formula": "Co2FeSi", "space_group": "Fm-3m", "property": "relaxed structure and ground state", "method": {"name": "AM05", "program": "VASP 6.6.1", "in_general": "The crystal is relaxed with density functional theory in VASP, a plane-wave PAW code, using AM05, a GGA functional, with spin. DFT starts from a learned potential's guess (PET-MAD or PET-OMat) where that lies near the starting structure, and from the starting structure too where the guess goes far. A few collinear magnetic orders are tried wherever a moment survives, and the relaxation keeps the starting symmetry unless such an order lowers it. All this is at 0 K, for perfectly ordered crystals, without zero-point energy, spin–orbit coupling, a Hubbard U or long-range dispersion forces. VASP gives the energies, forces and stresses, and our own optimiser moves the atoms and the cell, with the stress corrected for the finite cutoff."}, "values": {"volume_Å3_per_atom": 10.62, "density_g_per_cm3": 7.89, "formation_energy_eV_per_atom": -0.406, "band_gap_eV": 0.0, "magnetic_order": "ferromagnetic", "net_spin_moment_μB_per_formula_unit": 5.22, "largest_atomic_spin_moment_μB": 2.66}, "structure": {"cell": {"a": 5.539}, "sites": [["Co", "8c", 0.25, 0.25, 0.25], ["Fe", "4a", 0, 0, 0], ["Si", "4b", 0.5, 0.5, 0.5]], "relaxed_in": "AM05", "starting_structure": "a calculated one from the Materials Project", "before_relaxation": {"space_group": "Fm-3m", "cell": {"a": 5.599}, "sites": [["Co", "8c", 0.25, 0.25, 0.25], ["Fe", "4a", 0, 0, 0], ["Si", "4b", 0.5, 0.5, 0.5]]}}, "notes_on_the_results": {"notes": ["Relaxed Co₂FeSi: space group Fm-3m, 4 atoms in the primitive cell, 10.62 Å³ per atom, 7.89 g/cm³", "Neighbours: Co has 4 Fe at 2.40 Å, 4 Si at 2.40 Å and 6 Co at 2.77 Å. Fe has 8 Co at 2.40 Å and 6 Si at 2.77 Å. Si has 8 Co at 2.40 Å and 6 Fe at 2.77 Å. The shortest Fe–Fe distance is 3.92 Å and Si–Si 3.92 Å.", "Formation energy: −0.406 eV per atom, from ferromagnetic hcp Co (space group P6_3/mmc), hcp Fe (space group P6_3/mmc, antiferromagnetic in AM05, unlike the real metal; AM05 puts this form 46 meV per atom lower than bcc Fe) and Si (space group Fd-3m).", "Magnetism: ferromagnetic, with a net moment of 5.22 μB per formula unit (μ₀M = 1.430 T). The moments within atomic spheres, whose radii are about 0.4 of each atom's shortest bond and so grow with it, are Co 1.28, Fe 2.66 μB.", "This is the lowest state found from nine collinear starts. On the structure relaxed from parallel spins, rougher runs with fewer k-points give the states these energies in meV per Co or Fe atom, by the share of pairs that are opposed: parallel, 0; 1/4 of Co–Fe at 2.40 Å, 1/3 of Co–Co at 2.77 Å and half of Fe–Fe at 3.92 Å (0.9 μB on Co), +75; 1/4 of Co–Fe at 2.40 Å, half of Co–Co at 2.77 Å and half of Fe–Fe at 3.92 Å (0.8 μB on Co), +84. With each relaxed and with the full k-points, the best other state of short period lies 73 meV per Co or Fe atom higher. An order that turns over less often, as with two layers up and two down, or unevenly, as with one spin in four, lies closer to parallel spins, at +62 meV per Co or Fe atom with the full k-points, but isn't counted as the best other state. The list leaves out further states, from +119 up.", "Band gap (AM05): none, so it is a metal. The density of states at the Fermi level, averaged over about 0.1 eV, is 1.06 per eV per atom. Its spin polarisation is 65%, in favour of the minority spin."]}, "run_times": {"this_calculation": ["VASP, AM05 single point, 11 runs: from 17 s (4 atoms, 8×8×8 k-mesh, light settings) to 1.8 min (8 atoms, 500 k-points, spin-polarised) on 16 vCPUs, summing to 10 min.", "VASP, AM05 single point, 2 runs (16 atoms, spin-polarised): 2.1 min (128 k-points, light settings) and 5.8 min (280 k-points) on 32 vCPUs.", "The learned potential PET-OMat, finite-difference Hessian to precondition DFT's relaxation, 5 runs: from 6 s (4 atoms) to 10 s (16 atoms) on 4 vCPUs (Intel Xeon), summing to 42 s.", "VASP, AM05 relaxation, 4 runs (spin-polarised): from 73 s (4 atoms, 432 k-points, 3 steps) to 4.6 min (8 atoms, 256 k-points, 4 steps) on 16 vCPUs, summing to 13 min.", "VASP, AM05 relaxation (16 atoms, 120 k-points, spin-polarised, 6 steps): 16 min on 32 vCPUs (AMD EPYC).", "VASP, AM05 single point with band energies (4 atoms, 14×14×14 k-mesh, bands at 108 k-points, spin-polarised): 66 s on 16 vCPUs (AMD EPYC).", "Together these used 19 vCPU-hours."]}}